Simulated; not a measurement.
{"formula": "BaAgScSe3", "space_group": "P2_1/m", "property": "electric field gradients and quadrupole couplings", "method": {"name": "r²SCAN+rVV10", "program": "dft", "known_error": "In our tests on 74 crystals, 83 quadrupole couplings of various elements lay typically 10% from the measured ones, and within 25% four times in five, though small ones can be far off."}, "notes": ["The gradients are for atoms at rest. Vzz is the tensor's principal value of largest size. A coupling is the size of eQVzz/h, for the isotope's tabulated quadrupole moment Q (Stone, IAEA, INDC(NDS)-0833, 2021). A site's number counts its element's sites in the structure's order.", "The remaining notes are on the crystal's structure and ground state.", "r²SCAN+rVV10 puts Cu's and Ag's filled d levels too high, so such a compound's gap is typically 0.6 to 1.1 eV too narrow, and can close."], "caution": "Some of these results are doubtful; see the notes after them.", "structure": {"cell": {"a": 8.223, "b": 4.133, "c": 9.457, "beta": 107.6}, "sites": [["Ag", "2e", 0.0871, 0.25, 0.0933], ["Ba", "2e", 0.2249, 0.25, 0.7607], ["Sc", "2e", 0.6813, 0.25, 0.6533], ["Se", "2e", 0.1038, 0.25, 0.3732], ["Se", "2e", 0.544, 0.25, 0.3568], ["Se", "2e", 0.7278, 0.25, 0.9533]], "relaxed_in": "r²SCAN+rVV10", "starting_structure": "a calculated one from the Alexandria database"}, "values": {"sites": {"Ag": {"Vzz_1e21_V_per_m2": 2.36, "asymmetry": 0.32}, "Ba": {"Vzz_1e21_V_per_m2": 2.85, "asymmetry": 0.64, "isotope": "137Ba", "quadrupole_coupling_size_MHz": 16.3, "highest_NQR_line_MHz": 8.68}, "Sc": {"Vzz_1e21_V_per_m2": -1.46, "asymmetry": 0.77, "Vzz_axis": "along c (towards a neighbouring Se)", "isotope": "45Sc", "quadrupole_coupling_size_MHz": 7.79, "highest_NQR_line_MHz": 1.56}, "Se1": {"Vzz_1e21_V_per_m2": 8.49, "asymmetry": 0.7}, "Se2": {"Vzz_1e21_V_per_m2": 3.29, "asymmetry": 0.96}, "Se3": {"Vzz_1e21_V_per_m2": 14.2, "asymmetry": 0.34}}}, "ground_state": {"method": "r²SCAN+rVV10", "program": "dft", "energy_above_hull_meV_per_atom": 0, "magnetic_order": "none"}, "notes_on_the_results": {"notes": ["Where the asymmetry is near 1, Vzz's sign and axis say little."]}, "run_times": {"this_property": ["r²SCAN+rVV10 single point with electric field gradients (12 atoms, 120 k-points): 15 s on 16 vCPUs (AMD EPYC)."]}}